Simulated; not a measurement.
{"formula": "La2YRh4Sb3", "space_group": "P-4m2", "property": "Bader charges", "method": {"name": "r²SCAN, with Bader's analysis of the density", "program": "our DFT code", "known_error": "In our tests on over 100 crystals, our DFT code's and VASP's mean charges of an element differed by 0.01 e in the median, and by about 0.3 e at most, in perchlorates, where our DFT code's match a calculation with all the electrons."}, "notes": ["Sites are numbered by element in the order of the structure's list, and are given only where an element's atoms differ by 0.05 e or more.", "A Bader charge is not an oxidation state: in a salt it's usually smaller, and in an alloy it also counts how the atoms share the space.", "Our own script averages the atoms' charges, and gives any maximum of the density on a bond between two like atoms of a non-metal or metalloid to those atoms.", "Electrons between the atoms, as in an electride, count as an atom's unless the density has a maximum there.", "The values leave out spin–orbit coupling.", "The remaining notes are on the crystal's structure and ground state.", "The magnetic orders were compared without spin–orbit coupling, which is strong on Rh, and can change which is lowest."], "caution": "The crystal's structure or ground state is in some doubt; see the notes after the results.", "values": {"mean_charges_e": {"La": 1.55, "Y": 1.53, "Rh": -0.98, "Sb": -0.24}, "charges_of_unlike_sites_e": {"Rh1": -0.68, "Rh2": -0.69, "Rh3": -1.27, "Sb1": -0.56, "Sb2": -0.09}, "mean_basin_volumes_Å3": {"La": 22.9, "Y": 15.6, "Rh": 22.6, "Sb": 23.9}}, "structure": {"cell": {"a": 4.472, "c": 11.174}, "sites": [["La", "2g", 0, 0.5, 0.2713], ["Y", "1a", 0, 0, 0], ["Rh", "1c", 0.5, 0.5, 0.5], ["Rh", "1d", 0, 0, 0.5], ["Rh", "2g", 0, 0.5, 0.8567], ["Sb", "1b", 0.5, 0.5, 0], ["Sb", "2g", 0, 0.5, 0.6267]], "relaxed_in": "r²SCAN", "starting_structure": "a calculated one from the Alexandria database"}, "ground_state": {"method": "r²SCAN", "program": "our DFT code", "energy_above_hull_meV_per_atom": 29, "magnetic_order": "ferromagnetic", "kind_of_order_is_decided_in_this_method": false}, "notes_on_the_results": {"notes": ["The remaining notes are on the crystal's structure and ground state.", "The magnetic order is undecided, since the lowest states are too close to rank with confidence. DFT often gives a metal weak moments that the real one lacks, so this one's may not be real."]}, "run_times": {"this_property": ["Our DFT code, r²SCAN single point with Bader charges (10 atoms, 512 k-points, spin-polarised): 1.9 min on 16 vCPUs (Intel Xeon)."]}}